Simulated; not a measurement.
{"formula": "Ta4Pt5Sn5", "space_group": "I-4", "property": "band gap", "method": {"name": "HSE06, without phonons or spin–orbit coupling, but for the values that name the coupling", "program": "dft", "known_error": "In our tests on nine compounds of Pd, Pt or Ir without moments, none an oxide, fluoride or chloride, HSE06 missed the measured gap by 0.3 eV on average, either way."}, "notes": ["The change that spin–orbit coupling makes to the gap is from HSE06 made self-consistent with it.", "Coordinates of k are in the reciprocal axes of the conventional cell."], "values": {"band_gap_eV": 1.45, "gap_type": "indirect", "valence_top_at": "zone-boundary point k = (0.5, 0, 0.5)", "conduction_bottom_at": "zone-boundary point k = (0.5, 0.5, 0)", "least_direct_gap_eV": 1.91, "least_direct_gap_at": "zone-boundary point k = (1, 0, 0)", "band_gap_with_spin_orbit_eV": 1.42, "least_direct_gap_with_spin_orbit_eV": 1.84}, "structure": {"cell": {"a": 9.814, "c": 6.241}, "sites": [["Ta", "8g", 0.0986, 0.1989, 0.2531], ["Pt", "2a", 0, 0, 0], ["Pt", "8g", 0.1087, 0.7154, 0.4742], ["Sn", "2c", 0, 0.5, 0.25], ["Sn", "8g", 0.0867, 0.2209, 0.7592]], "relaxed_in": "r²SCAN", "starting_structure": "a calculated one from the Open Quantum Materials Database"}, "ground_state": {"method": "r²SCAN", "program": "dft", "energy_above_hull_meV_per_atom": 0, "band_gap_eV": 1.18, "band_gap_with_spin_orbit_eV": 1.13, "magnetic_order": "none"}, "run_times": {"this_property": ["HSE06 single point with band energies, 2 runs (14 atoms): 45 s (3×3×3 k-mesh, bands at 3 k-points) and 73 s (45 k-points, bands at 5 k-points) on 16 vCPUs (Intel Xeon).", "HSE06+SOC single point with band energies (14 atoms, 3×3×3 k-mesh, bands at 3 k-points): 3.9 min on 32 vCPUs (Intel Xeon).", "Together these used 2.6 vCPU-hours."]}}